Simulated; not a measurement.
{"formula": "Yb3Pd2Ga9", "space_group": "Immm", "property": "surface energy and work function", "of": {"face": "(1 0 0)", "termination": "Yb3Pd2Ga9, with Yb3Pd2Ga9 at 2.11 Å beneath it as cut"}, "method": {"name": "r²SCAN on a slab", "program": "dft", "known_error": "In our r²SCAN tests, work functions were 0.2 eV too low on average and up to 0.7 (37 faces of 16 crystals), and five elements' mean surface energies within 21% of measurement; compounds' are untested."}, "notes": ["The surface stress is rough: in our test on one face of a metal, it went from 0.8 to 1.9 N/m with the mesh and the thickness.", "The cut breaks 23.6 Yb–Ga (3.04 to 3.27 Å), 10.1 Pd–Ga (2.73 to 2.74 Å) and 6.7 Ga–Ga (2.55 Å) bonds per nm², for the two new faces together.", "The slab is bare and stoichiometric. A learned potential (PET-OMat) chose its cut and starting positions, from which r²SCAN relaxed it. A reconstruction may have been missed, and no other thickness was tried.", "The values leave out spin–orbit coupling.", "The remaining notes are on the crystal's structure and ground state.", "r²SCAN binds trivalent Yb too weakly, by about 0.6 eV for each Yb atom beyond its usual error, and divalent YbCl₂ by 0.4, in our tests against measurement. It also puts Yb's filled 4f levels too high, which narrows the gap of a compound of divalent Yb or closes it."], "caution": "The crystal's structure or ground state is in some doubt; see the notes after the results.", "values": {"surface_energy_J_per_m2": 1.17, "work_function_eV": 4.07, "tensile_surface_stress_averaged_over_directions_N_per_m": 1.9, "outer_atoms_move_out_from_slab_middle_A": {"Yb": {"least": -0.07, "greatest": 0.09}, "Pd": -0.23, "Ga": {"least": -0.33, "greatest": 0.24}}}, "structure": {"cell": {"a": 4.222, "b": 9.548, "c": 12.441}, "sites": [["Yb", "2a", 0, 0, 0], ["Yb", "4i", 0, 0, 0.299], ["Pd", "4h", 0, 0.182, 0.5], ["Ga", "2d", 0.5, 0, 0.5], ["Ga", "8l", 0, 0.2817, 0.1379], ["Ga", "8l", 0, 0.3668, 0.3447]], "relaxed_in": "r²SCAN", "starting_structure": "a calculated one from the Materials Project", "slab": {"atoms": 70, "thickness_A": 10.6, "surface_cell": {"a": 9.55, "b": 12.44, "gamma": 90.0}}}, "ground_state": {"method": "r²SCAN", "program": "dft", "energy_above_hull_meV_per_atom": 0, "magnetic_order": "none"}, "notes_on_the_results": {"notes": ["The remaining notes are on the crystal's structure and ground state.", "Spin–orbit coupling takes the ground state's density of states at the Fermi level from 0.56 to 1.77 per eV per atom. So large a change may come from a sharp peak, and is then unreliable."]}, "run_times": {"this_property": ["The learned potential PET-OMat, first guess at the structure, which DFT may not use (14 atoms): 8 s on 4 vCPUs (AMD EPYC).", "The learned potential PET-OMat, screening and relaxations of candidate slabs, 4 runs (at most 112 atoms): from 37 s (1 face) to 5.1 min (14 faces) on 16 vCPUs (AMD EPYC), summing to 9.3 min.", "r²SCAN relaxation in a fixed cell, 5 runs (cell with vacuum): from 42 s (28 atoms, 36 k-points, 5 steps) to 11 min (56 atoms, 25 k-points, 6 steps) on 16 vCPUs (Intel Xeon), summing to 21 min.", "r²SCAN single point, 9 runs: from 54 s (70 atoms, 30 k-points, cell with vacuum) to 9.1 min (56 atoms, 49 k-points, cell with vacuum) on 16 vCPUs, summing to 29 min.", "Together these used 16 vCPU-hours.", "These runs were for 5 cuts of its faces together."]}}